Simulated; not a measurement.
{"formula": "LiCl", "space_group": "Fm-3m", "property": "the cohesive energy", "method": {"name": "diffusion Monte Carlo on cohesion, starting from the crystal as relaxed in r²SCAN", "program": "QMCPACK 4.4.0; Quantum ESPRESSO 7.5", "as_run": ["QMCPACK calculated the energy by diffusion Monte Carlo, with the nodes of LDA's orbitals, for the structure that r²SCAN relaxed, and moved no atom."], "by_quantity": ["cohesive energy: diffusion Monte Carlo"], "in_general": "Fixed-node diffusion Monte Carlo on LDA's orbitals with ccECP pseudopotentials, extrapolated from two supercells and two time steps, without vibrations or spin–orbit coupling. In our tests this set-up missed twelve simple crystals' measurements without zero-point energy (Goldzak et al., 2022) by 0.05 eV per atom on average and 0.12 at most. r²SCAN's average was 0.06. This set-up missed some compounds of Ti or later groups' metals by up to 0.8. Quantum ESPRESSO gives the crystal's orbitals and size corrections, and QMCPACK its energy. The free atoms are QMCPACK's on PySCF's orbitals, or PySCF's alone for H, Li, Be, Na and Mg. Our own scripts extrapolate the energies.", "caveats": ["The error is that of the walks' statistics and of the extrapolation from two supercells to an endless crystal, with an allowance for the fixed nodes and the pseudopotentials. That allowance, 0.06 eV per atom, mostly cancels between two forms of one formula. But a run scatters by about 0.02, or about its statistical error where that is larger, and such scatter doesn't cancel."]}, "notes": ["QMCPACK calculated the energy by diffusion Monte Carlo, with the nodes of LDA's orbitals, for the structure that r²SCAN relaxed, and moved no atom.", "The error is that of the walks' statistics and of the extrapolation from two supercells to an endless crystal, with an allowance for the fixed nodes and the pseudopotentials. That allowance, 0.06 eV per atom, mostly cancels between two forms of one formula. But a run scatters by about 0.02, or about its statistical error where that is larger, and such scatter doesn't cancel. The statistical error is a chosen aim, which longer walks would lower."], "structure": {"cell": {"a": 5.113}, "sites": [["Li", "4a", 0, 0, 0], ["Cl", "4b", 0.5, 0.5, 0.5]], "relaxed_in": "r²SCAN", "starting_structure": "a measured one from the Crystallography Open Database"}, "values": {"cohesive_energy_by_diffusion_Monte_Carlo_in_eV_per_atom": 3.58, "correction_by_diffusion_Monte_Carlo_to_the_cohesive_energy_in_eV_per_atom": 0.07}, "notes_on_the_results": {"notes": ["Cohesive energy by diffusion Monte Carlo: 3.58 ± 0.07 eV per atom, from free atoms with the same pseudopotentials, without zero-point motion.", "r²SCAN itself gives 3.51 eV per atom, so the correction by diffusion Monte Carlo is 0.07 ± 0.07.", "The walks were in supercells of 16 and 60 atoms at a time step of 0.025 Ha⁻¹, and in the smaller at 0.05 too. Their cohesive energies were first corrected in LDA, by +0.001 and −0.006 eV per atom for their k-points, and by −0.338 and −0.090 for their size, after Kwee, Zhang and Krakauer (2008). The extrapolation to an endless crystal then changes the larger's by +0.019, and that to no time step by −0.008. The walks' statistics alone give an error of 0.015."], "on_the_method": {"uncertainty_of_the_calculation": {"cohesive energy": "0.07 eV per atom"}}}, "run_times": {"this_calculation": ["Quantum ESPRESSO, LDA ground states without and with the KZK finite-size correction (2 atoms, 8×8×8 k-mesh, 150 Ry cutoff): 8 s on 16 vCPUs (AMD EPYC)."]}}